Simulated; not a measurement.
{"formula": "Y6InSi2Te3", "space_group": "C2/m", "property": "optical response and colour of a metal", "method": {"name": "r²SCAN+rVV10", "program": "dft", "known_error": "In our tests on 21 metals, its reflectance near 633 nm missed the measured one by 4 percentage points in the median, but by 19 to 28 in copper, TiN and AuAl₂, and in an earlier test by 38 in VN."}, "notes": ["The spectrum is that of independent particles, without local fields or spin–orbit coupling. The free electrons' damping isn't calculated, but taken as 0.1 eV. The transitions between bands are smeared by 0.1 eV, and their lifetimes, which would smooth peaks and dips, are left out.", "A reflectance is a flat surface's at normal incidence, and the colour is that of its mirror reflection in daylight. They and ε are means over polarisations. The film is free-standing and has that mean ε, and the sunlight is AM1.5G. The sphere is far smaller than the wavelength, and a value for a range is a mean over photon energy.", "The lowest plasmon is taken as the first energy at which ε₁ rises through zero with an ε₂ under 2, or under 5 if that zero is sharp. The strongest peak of energy loss can lie far higher. Over 8 eV ε₁ often grazes zero, so the plasmon can be many eV wide, and another zero could have counted. Its energy hasn't been tested against measurement."], "values": {"unscreened_plasma_energy_of_free_electrons_eV": 2.02, "least_unscreened_plasma_energy_over_polarisations_eV": 1.5, "polarisation_of_plasmon_and_onset": "in the direction in which the crystal conducts best", "lowest_plasmon_eV": 14.75, "interband_onset_eV": null, "reflectance_percent": {"450 nm": 33, "550 nm": 33, "633 nm": 36, "650 nm": 36}, "permittivity_at_633_nm": {"ε1": 4.3, "ε2": 9.5}, "interband_ε2": {"0.5 eV": 29, "0.75 eV": 20, "1 eV": 17, "1.25 eV": 15, "1.5 eV": 12, "2 eV": 9.4, "3 eV": 9.2, "5 eV": 9.0}, "colour_CIELAB": {"L*": 65, "a*": 3, "b*": 0, "C*": 3}, "sunlight_absorbed_by_an_opaque_piece_percent": 59, "daylight_through_a_10_nm_film_percent": 45, "width_of_hyperbolic_range_eV": 0.0, "absorption_of_a_small_sphere_in_water_um2_per_um3": {"400 to 700 nm": 16, "700 to 1350 nm": 8.8}, "mean_interband_ε2_from_800_to_2500_nm": 18}, "structure": {"cell": {"a": 18.87, "b": 4.21, "c": 8.745, "beta": 105.09}, "sites": [["Y", "4i", 0.1675, 0, 0.1057], ["Y", "4i", 0.1748, 0, 0.5647], ["Y", "4i", 0.4914, 0, 0.7454], ["In", "2a", 0, 0, 0], ["Si", "4i", 0.3331, 0, 0.6667], ["Te", "2c", 0, 0, 0.5], ["Te", "4i", 0.3352, 0, 0.1691]], "relaxed_in": "r²SCAN+rVV10", "starting_structure": "a calculated one from the Alexandria database"}, "ground_state": {"method": "r²SCAN+rVV10", "program": "dft", "energy_above_hull_meV_per_atom": 85, "magnetic_order": "none"}, "notes_on_the_results": {"notes": ["The free electrons' plasma energy is 2.02 eV (2.4 along b, 2.1 at 32° from a and 1.5 at 17° from c). The plasmon is given for light polarised in the direction in which the crystal conducts best. That polarisation's ε₁ first rises through zero at 0.88 eV, but with an ε₂ of 19 that is too damped to count as a plasmon. The lowest zero that is sharp, or has little loss, is the plasmon at 14.75 eV.", "For light polarised in the direction in which the crystal conducts best, the ε₂ of the transitions between bands is already over 1 at 0.3 eV, the lowest energy that is looked at, so no onset is given. A clear window, in which it stays under 1 just above the plasmon, is looked for only where the plasmon lies under 5 eV.", "At 633 nm, depending on the polarisation, the reflectance runs from 34 to 38%, a contrast of 5 points by the unrounded values.", "The absorption of a small sphere of it in water has no strong, clear peak between 0.5 and 5 eV, but rises to 47 μm² per μm³ by 5 eV. The sphere's plasmon needs ε₁ near −3.5 and a small ε₂.", "From 5.25 eV to 6.34 eV, ε₁ is negative for one polarisation and positive for another, and that is the widest of several such stretches. But to count as hyperbolic it has to be larger in size than ε₂ in both, and no such range is 0.05 eV wide. Within that stretch it comes nearest at 5.88 eV, where ε is −1.2 + 6.8i along b and 0.66 + 6.7i at 31° from c."]}, "run_times": {"this_property": ["r²SCAN+rVV10 single point with independent-particle optics (12 atoms, 200 k-points, 100-point k-mesh for the optics, 190 bands, k·p interpolation between the k-points): 84 s on 16 vCPUs (Intel Xeon)."]}}